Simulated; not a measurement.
{"formula": "SrMg2PtGa", "space_group": "I4mm", "property": "Bader charges", "method": {"name": "r²SCAN, with Bader's analysis of the density", "program": "our DFT code", "known_error": "In our tests on over 100 crystals, our DFT code's and VASP's mean charges of an element differed by 0.01 e in the median, and by about 0.3 e at most, in perchlorates, where our DFT code's match a calculation with all the electrons."}, "notes": ["A Bader charge is not an oxidation state: in a salt it's usually smaller, and in an alloy it also counts how the atoms share the space.", "Our own script averages the atoms' charges, and gives any maximum of the density on a bond between two like atoms of a non-metal or metalloid to those atoms.", "Electrons between the atoms, as in an electride, count as an atom's unless the density has a maximum there.", "The values leave out spin–orbit coupling."], "values": {"mean_charges_e": {"Sr": 1.39, "Mg": 1.42, "Pt": -2.63, "Ga": -1.6}, "mean_basin_volumes_Å3": {"Sr": 19.9, "Mg": 8.1, "Pt": 42.2, "Ga": 36.5}}, "structure": {"cell": {"a": 4.435, "c": 11.67}, "sites": [["Sr", "2a", 0, 0, 0], ["Mg", "4b", 0, 0.5, 0.2411], ["Pt", "2a", 0, 0, 0.6086], ["Ga", "2a", 0, 0, 0.3956]], "relaxed_in": "r²SCAN", "starting_structure": "a calculated one from the Open Quantum Materials Database"}, "ground_state": {"method": "r²SCAN", "program": "our DFT code", "energy_above_hull_meV_per_atom": 54, "magnetic_order": "none"}, "run_times": {"this_property": ["Our DFT code, r²SCAN single point with Bader charges (5 atoms, 864 k-points): 23 s on 4 vCPUs (AMD EPYC)."]}}